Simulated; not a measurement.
{"what": "The passage of one Bi atom through monolayer h-BN with a four-atom hole (one N and its three neighbours) whose 6 rim atoms are replaced by O.", "series": ["Metals through monolayer h-BN with a four-atom hole (one N and its three neighbours) whose 6 rim atoms are replaced by O (the metal changes)", "Bi through openings in monolayer h-BN (the opening changes)"], "method": "Plane-wave PAW DFT in our DFT code, with a smooth cutoff about 540 eV, Gaussian smearing of 0.01 eV, a dipole correction and a search for lower electronic states at each minimum and top. Structures, and every value that names no other method, are from r²SCAN+rVV10 on Γ alone, at its own lattice constant. The values of HSE06+rVV10, rev-vdW-DF2, RPBE are single points at those structures, and not their own minima or saddles. HSE06's rVV10 has our DFT code's own fitted damping. RPBE has no dispersion. The periodic cell is neutral, with one guest, and the sheet free-standing, with no substrate, metal film or field. Energies are static, with no zero-point or thermal terms, and with collinear spin and no spin–orbit coupling.", "search": "The learned potential PET-MAD-S 1.6 proposed the structures: it dropped the atom on up to ten spots of each face (or of one, where they're alike) and put it at 16 random places in the sheet, all within 3.1 Å of the defect's middle. The minima and tops given here were then relaxed in r²SCAN+rVV10, with every atom free and the cell fixed, the tops by a climbing elastic band. The atom was also dropped into the widest channel in r²SCAN+rVV10 itself. The path is the lowest over all those hops, which may be joined through copies by symmetry. Hops that looked far lower than the highest weren't climbed. No path was tried on which the atom stays behind in place of one of the sheet's, so a lower route may exist.", "lab_check": "The barriers are unchecked, as we found no measured one for a metal's passage through a known opening. Against related measurements, mostly on supported sheets or bulk crystals, r²SCAN+rVV10 missed two of our marks. Taking a top under the free atom's energy plus 0.3 eV as passable, it gave 4 of 5 reported outcomes (3 of them inferred with DFT's help), but not the only one that was blocked, Au at bilayer silica. For K on graphene it gave a binding 46% (0.46 eV) stronger, and a height just over 7% lower, than those on graphite, against marks of 25% and 7%. It met our marks on 6 bond lengths in graphene's holes (1.2% off on average; 4 are EXAFS fits of N-doped carbon powders) and on adatoms' sites and magnetism (5 of 6 right, but not Co's site).", "known_errors": "The search can miss a lower path or minimum. A second one, with other random starts and twice the effort, moved 5 of 58 random cases' barriers by over 0.1 eV: one down by 0.4 eV (53%), and four up by 8 to 14%. Another learned potential led DFT to a barrier over 0.1 eV lower in 2 of 27 (by 4 to 5%), and to such a deeper minimum in 1 of 28 (by 7% of its binding). Cells about twice as large moved 10 barriers by 0.05 eV on average (1.5% of their mean, but 45% of the smallest), and their binding energies by up to 7%, though the cases that depend most on the k-mesh weren't among them. In 4 cases VASP, on the same structures, differed by up to 0.02 eV in the barrier (at most 8%) and up to 0.13 eV in the binding energy (29% of that one).", "definitions": "A minimum counts if the guest has pulled none of the sheet's atoms from its place and lies within 3.9 Å of the defect's axis, or else only where no other was found. A landing is the lowest such one that an atom dropped from that side relaxed into, which can lie within the sheet, or at which the proposed paths stopped at over 0.5 Å from the middle on that side, if the way from there has the same top. A barrier is the path's top over that landing, so it leaves out the energy to get away again afterwards. The binding energy is the free atom's and the empty sheet's, less that of the deepest minimum that counts, which needn't lie on the path. A height is over the sheet's middle plane, as that lies about the atom. The solid metal is rhombohedral Bi.", "empty_sheet": {"cell": "B33O6N29", "unstrained_lattice_constant_A": 2.499, "faces_are_alike": true, "widest_straight_channel_radius_to_the_nuclei_A": 2.56, "buckling_A": 0.01, "cell_moment_muB": {"r²SCAN+rVV10": 0.0, "HSE06+rVV10": 0.0, "rev-vdW-DF2": 0.0, "RPBE": 0.0}, "highest_filled_and_lowest_empty_level_from_the_upper_vacuum_eV": {"r²SCAN+rVV10": [-6.24, -0.85], "HSE06+rVV10": [-6.8, -1.04]}, "about": "This is the lowest form that was found from starts near the plain cut. One whose atoms have hopped to other sites could be lower.", "largest_move_as_the_opening_relaxed_A": 0.1}, "free_atom_moment_muB": {"r²SCAN+rVV10": 3.0, "HSE06+rVV10": 3.0, "rev-vdW-DF2": 3.0, "RPBE": 3.0}, "outcome": "In r²SCAN+rVV10 the cell's moment is 3 μB at the upper landing and 1 at the top, so the barrier assumes that the spin changes freely on the way.", "energies": {"barrier_from_above_eV": {"r²SCAN+rVV10": 2.58, "HSE06+rVV10": 2.45, "rev-vdW-DF2": 2.03, "RPBE": 3.0}, "binding_energy_eV": {"r²SCAN+rVV10": 0.24, "HSE06+rVV10": 0.23, "rev-vdW-DF2": 0.22, "RPBE": -0.12}, "top_over_the_free_atom_eV": {"r²SCAN+rVV10": 2.34, "HSE06+rVV10": 2.22, "rev-vdW-DF2": 1.81, "RPBE": 3.12}, "deepest_minimum_over_the_solid_metal_eV": {"r²SCAN+rVV10": 2.31}, "top_over_the_solid_metal_eV": {"r²SCAN+rVV10": 4.89}, "deepest_minimum_over_an_adatom_on_the_perfect_sheet_eV": {"r²SCAN+rVV10": -0.06, "HSE06+rVV10": -0.04, "rev-vdW-DF2": -0.05, "RPBE": 0.0}, "top_over_an_adatom_on_the_perfect_sheet_eV": {"r²SCAN+rVV10": 2.52, "HSE06+rVV10": 2.4, "rev-vdW-DF2": 1.99, "RPBE": 3.0}}, "agreement": {"barrier_from_above": "The 4 functionals span 0.97 eV (38% of r²SCAN+rVV10's value), and agree on the sign.", "binding_energy": "The 4 functionals span 0.36 eV (150% of r²SCAN+rVV10's value), and differ in sign.", "top_over_the_free_atom": "The 4 functionals span 1.31 eV (56% of r²SCAN+rVV10's value), and agree on the sign."}, "rates": {"about": "log₁₀ of the passages a second of an atom at the upper landing, by Arrhenius's law with an assumed, and not calculated, attempt frequency of 10¹³ per second. It leaves out getting away on the far side, and the atom's leaving by easier ways.", "at_100_C": {"r²SCAN+rVV10": -21.8, "HSE06+rVV10": -20.1, "rev-vdW-DF2": -14.4, "RPBE": -27.5, "spread_in_decades": 13.1}, "at_400_C": {"r²SCAN+rVV10": -6.3, "HSE06+rVV10": -5.3, "rev-vdW-DF2": -2.2, "RPBE": -9.5, "spread_in_decades": 7.3}}, "landing_from_above": {"height_A": 2.72, "nearest_neighbours_A": {"O": [3.73, 3.73, 3.74, 3.74, 3.75, 3.75], "B": [3.99, 4.0, 4.0]}, "guest_hirshfeld_moment_muB": 2.81, "guest_bader_charge_e": 0.04, "largest_move_of_a_sheet_atom_A": 0.02, "cell_moment_muB": {"r²SCAN+rVV10": 3.0, "HSE06+rVV10": 3.0, "rev-vdW-DF2": 3.0, "RPBE": 3.0}, "highest_filled_and_lowest_empty_level_from_the_upper_vacuum_eV": {"r²SCAN+rVV10": [-4.8, -2.38], "HSE06+rVV10": [-5.07, -2.46]}}, "top_of_the_path": {"height_A": 0.1, "nearest_neighbours_A": {"O": [2.57, 2.57, 2.58, 2.58, 2.63, 2.63], "B": [2.96]}, "guest_hirshfeld_moment_muB": 0.22, "guest_bader_charge_e": 0.54, "largest_move_of_a_sheet_atom_A": 0.25, "cell_moment_muB": {"r²SCAN+rVV10": 1.0, "HSE06+rVV10": 1.0, "rev-vdW-DF2": 0.38, "RPBE": 1.0}, "highest_filled_and_lowest_empty_level_from_the_upper_vacuum_eV": {"r²SCAN+rVV10": [-1.74, -1.62], "HSE06+rVV10": [-1.82, -1.68]}, "energy_of_bending_the_sheet_alone_eV": 0.25}, "path": {"about": "From above to below, in r²SCAN+rVV10. Energies count from the landing from above, and the images' include the smearing's entropy.", "steps": [{"minimum_eV": 0.0, "height_A": 2.72, "nearest_neighbours_A": {"O": [3.73, 3.73, 3.74, 3.74, 3.75, 3.75], "B": [3.99, 4.0, 4.0]}}, {"hop": "climbed", "top_eV": 2.58, "images_height_A": [2.72, 2.38, 1.63, 0.87, 0.1, -0.01, -1.02, -2.13, -2.72], "images_eV": [0.0, 0.05, 0.53, 1.98, 2.58, 2.56, 1.59, 0.14, 0.0], "images_cell_moment_muB": [3.0, 3.0, 3.0, 3.0, 1.0, 1.0, 3.0, 3.0, 3.0]}, {"minimum_eV": 0.0, "height_A": -2.72, "nearest_neighbours_A": {"O": [3.73, 3.73, 3.74, 3.74, 3.75, 3.75], "B": [3.99, 4.0, 4.0]}}], "crosses_this_far_from_the_axis_A": 0.0}, "structures": {"about": "Cartesian positions in Å, from r²SCAN+rVV10, of the guest and of 24 of the sheet's atoms about its way.", "cell": [[14.996, 0.0, 0.0], [-7.498, 12.987, 0.0], [0.0, 0.0, 14.0]], "empty": ["B -2.44 2.88 0.00", "O -1.20 2.26 0.00", "N -2.49 4.33 0.00", "B 1.28 -3.55 0.00", "O 1.35 -2.17 0.00", "O 2.56 -0.09 0.00", "B 0.00 2.93 0.00", "O 1.20 2.26 0.00", "N 0.00 4.36 0.00", "B 2.53 -1.46 0.00", "N 3.78 -2.18 0.00", "B 3.71 0.67 0.00", "N 4.99 -0.01 0.00", "B 2.44 2.88 0.00", "N 3.68 2.13 0.00", "N 2.49 4.33 0.00", "N -3.78 -2.18 0.00", "B -3.71 0.67 0.00", "O -2.56 -0.09 0.00", "N -3.68 2.13 0.00", "B -1.28 -3.55 0.00", "N 0.00 -4.25 0.00", "B -2.53 -1.46 0.00", "O -1.35 -2.17 0.00"], "landing_from_above": ["Bi 0.01 0.01 2.71", "B -2.44 2.88 -0.01", "O -1.20 2.26 -0.02", "N -2.49 4.33 0.00", "B 1.28 -3.55 -0.01", "O 1.35 -2.17 -0.02", "O 2.56 -0.09 -0.02", "B 0.00 2.93 -0.02", "O 1.20 2.26 -0.02", "N 0.00 4.36 0.00", "B 2.54 -1.46 -0.01", "N 3.78 -2.18 0.00", "B 3.71 0.67 -0.01", "N 4.99 -0.01 0.00", "B 2.44 2.88 -0.01", "N 3.68 2.13 -0.01", "N 2.49 4.33 0.00", "N -3.78 -2.18 0.00", "B -3.71 0.67 -0.01", "O -2.56 -0.09 -0.02", "N -3.68 2.13 -0.01", "B -1.28 -3.55 -0.01", "N 0.00 -4.25 -0.01", "B -2.54 -1.46 -0.01", "O -1.35 -2.17 -0.02"], "top_of_the_path": ["Bi 0.00 0.04 0.06", "B -2.46 2.91 -0.14", "O -1.20 2.30 -0.25", "N -2.49 4.34 -0.05", "B 1.28 -3.58 0.07", "O 1.39 -2.19 0.09", "O 2.57 -0.11 0.03", "B 0.00 2.99 -0.18", "O 1.20 2.30 -0.24", "N 0.00 4.40 -0.10", "B 2.59 -1.50 0.05", "N 3.80 -2.20 0.05", "B 3.73 0.68 0.00", "N 4.99 -0.01 0.01", "B 2.46 2.91 -0.14", "N 3.68 2.13 -0.06", "N 2.49 4.34 -0.05", "N -3.80 -2.20 0.05", "B -3.73 0.68 -0.01", "O -2.57 -0.11 0.02", "N -3.68 2.13 -0.07", "B -1.28 -3.58 0.07", "N 0.00 -4.26 0.07", "B -2.59 -1.50 0.05", "O -1.39 -2.19 0.08"]}, "run_times": ["relaxation with r²SCAN+rVV10 in our DFT code (2 atoms): 4 s on 8 vCPUs (AMD EPYC).", "starting structures, relaxed by the learned potential PET-MAD-S 1.6 (68 atoms): 58 s on 4 vCPUs (AMD EPYC).", "r²SCAN+rVV10 relaxations in our DFT code, with searches for lower electronic states, 8 runs (68 to 69 atoms): 30 to 646 s each on 16 vCPUs (AMD EPYC, AMD EPYC 9755, Intel Xeon).", "a search for resting places and paths, by the learned potential PET-MAD-S 1.6 (69 atoms): 184 s on 8 vCPUs (AMD EPYC).", "r²SCAN+rVV10 climbing elastic band in our DFT code, with a search for lower electronic states at its top (69 atoms): 1,865 s on 16 vCPUs (AMD EPYC).", "single points in our DFT code, with searches for lower electronic states, by r²SCAN+rVV10, rev-vdW-DF2, RPBE, 4 runs (1 to 69 atoms): 61 to 666 s each on 16 vCPUs (AMD EPYC, Intel Xeon).", "HSE06+rVV10 single point in our DFT code, started from r²SCAN+rVV10's, with searches for lower electronic states, 3 runs (68 to 69 atoms): 20 to 38 s each on one H100.", "single points in our DFT code, with searches for lower electronic states, by r²SCAN+rVV10 (68 atoms): 62 s on 16 vCPUs (Intel Xeon).", "HSE06+rVV10 single point in our DFT code, started from r²SCAN+rVV10's, with searches for lower electronic states (1 atoms): 13 s on one H200.", "r²SCAN+rVV10 relaxation of the solid metal in our DFT code (2 atoms): 20 s on 8 vCPUs (AMD EPYC)."]}